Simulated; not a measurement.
{"formula": "NbVO4", "space_group": "C2", "property": "band gap and magnetic moments under pressure", "method": {"name": "r²SCAN+U (U = 1 eV on V), from cells of slightly less and more volume with the shape and atoms relaxed, at 0 K", "program": "dft", "known_error": "In our tests of r²SCAN on nine mostly stiff crystals without moments, the gap's dE/d ln V was on average 1.0 eV from the measured one and its dE/dP 7 meV per GPa, though a soft crystal's error per GPa can be many times that, and those tests say nothing of a magnet's slopes."}, "notes": ["The remaining notes are on the crystal's structure and ground state.", "In our tests on oxides, the gap in r²SCAN with a U missed measured ones by 0.5 eV on average, and was about as often too wide as too narrow.", "r²SCAN+U can choose the wrong magnetic order, or give one to a crystal that really has none."], "caution": "Some of these results are doubtful; see the notes after them.", "structure": {"cell": {"a": 5.52, "b": 5.501, "c": 5.537, "beta": 119.15}, "sites": [["Nb", "2a", 0, 0, 0], ["V", "2b", 0, 0.2732, 0.5], ["O", "4c", 0.201, 0.0113, 0.4116], ["O", "4c", 0.2107, 0.2679, 0.9296]], "relaxed_in": "r²SCAN+U (U = 1 eV on V)", "starting_structure": "a calculated one from the Materials Project"}, "values": {"gap_slope_with_pressure_meV_per_GPa": null, "gap_slope_with_log_volume_eV": null, "least_direct_gap_slope_with_log_volume_eV": 1.16, "log_moment_slope_with_log_volume": 0.22, "hydrostatic_bulk_modulus_GPa": 165}, "ground_state": {"method": "r²SCAN+U", "program": "dft", "energy_above_hull_meV_per_atom": 62, "band_gap_eV": 0.11, "magnetic_order": "ferromagnetic"}, "notes_on_the_results": {"notes": ["With 1% less and more volume (steps of 0.01 in ln V), and the shape and atoms relaxed, in the same magnetic order, the pressure changes by +1.67 and −1.63 GPa, which is a bulk modulus of 165 GPa. Each 1% of volume changes a by 0.19%, b by 0.18% and c by 0.61%, and the angles too.", "The r²SCAN+U gap changes by −5 meV when squeezed and by +11 meV when stretched. Those make no single slope. The squeezed side alone gives a dE/d ln V of 0.50 eV and the stretched side 1.05, and neither counts as a result.", "The least direct gap changes by −10 meV when squeezed and by +13 meV when stretched, so its dE/d ln V is 1.16 eV and its dE/dP is −7.1 meV per GPa.", "The integral of the spin density's size, which is 0.36 μB per atom, changes by −0.22% when squeezed and by +0.22% when stretched, so d ln m/d ln V is 0.22. The net moment doesn't change.", "Its elastic constants didn't settle whether the structure is mechanically stable, and these results are for it with its symmetry kept.", "The remaining notes are on the crystal's structure and ground state.", "The crystal lies 62 meV per atom above another structure of this formula, one from OQMD in space group C2/m."]}, "run_times": {"this_property": ["r²SCAN+U relaxation in a fixed cell, 9 runs (6 atoms, 512 k-points, spin-polarised): from 13 s (1 step) to 55 s (6 steps) on 16 vCPUs (AMD EPYC), summing to 4.1 min.", "r²SCAN+U single point with band energies, 3 runs (6 atoms, 512 k-points, spin-polarised): from 16 s (bands at 462 k-points) to 18 s (bands at 434 k-points) on 16 vCPUs (AMD EPYC), summing to 50 s.", "Together these used 79 vCPU-minutes."]}}